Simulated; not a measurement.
{"stack_from_the_bottom_up": "Ru(0001) | 4 atomic planes of Ti(0001) | Rh(111)", "subject": "The electrical resistance and the adhesion of a thin crystalline layer between two conductors, as at the floor of a via in a chip's wiring.", "series": ["Ru(0001) | 4 atomic planes of Ti(0001) | another conductor (what changes is that conductor, and with it the match of the lattices)", "Rh(111) | 4 atomic planes of Ti(0001) | another conductor (what changes is that conductor, and with it the match of the lattices)", "Liners between Ru(0001) and Rh(111) (what changes is the liner, which is one sheet, a film of about 1 nm, or a few such films)"], "method": {"structure": "Plane-wave PAW r²SCAN in our DFT code, at 0 K, with a smooth cutoff centred on 450 eV and no spin–orbit coupling. The slab has 212 atoms and 99 Å², with vacuum beyond it and a dipole correction. Its crystals share one plane lattice, at which each bulk was relaxed along the normal. Each lead's outer planes keep that bulk's spacing, and the upper ones move as one block. The rest was relaxed with 8 k-points in the plane and 0.2 eV of Gaussian smearing, without spin.", "search": "The learned potentials PET-MAD-XS and PET-MAD proposed forms, in 360 relaxations and short anneals. Those varied each crystal's translation and twin, and the number of each lead's atoms at its face (by whole formula units), which come from or go to its bulk. 2 of 2 independent searches ended within 0.01 J/m² of PET-MAD's lowest. r²SCAN relaxed 6 forms, and the lowest that kept both leads' crystals whole is given, whose start PET-MAD had put 0.01 J/m² over its own. The faces, their terminations and orientation, and the repeat were chosen, and not searched. The interfaces were kept sharp, so mixing and reaction weren't tried.", "resistance": "Landauer transmission at zero bias between two semi-infinite perfect crystals, from plane-wave PAW DFT in our DFT code, in r²SCAN, PBEsol and LAK (the meta-GGA of Lebeda, Aschebrock and Kümmel), all on one structure. The junction's potential comes from a slab of 372 atoms, with about 15 Å or more of each crystal, k-points that span 38 Å or more, a Gaussian smearing of 0.1 eV and no search for lower electronic states. Each crystal's potential comes from a bulk run of its own. The plane waves fade out smoothly around 450 eV in r²SCAN, 360 eV in PBEsol and 570 eV in LAK. The conductance per area, G, is averaged over the electrons' energies at 300 K, with the atoms at rest, and is summed over 52 inequivalent k-points in r²SCAN, on a fixed mesh of 10×10. With G₁ and G₂ the perfect crystals' ballistic conductances, the specific resistance is 1/G − (1/G₁ + 1/G₂)/2, a formula that takes the arriving electrons' directions to be randomised. 1 fΩ m² is 10⁻¹⁵ Ω m².", "adhesion": "The work of adhesion parts two materials. A bare lead is left with a perfect, pure face, for which any atoms come from or go to its bulk, and a film stays on its other side. Each half keeps the stack's plane lattice, and was shaken and relaxed by r²SCAN, with no search for reconstructions. The energies are single points with 16 k-points and 0.15 eV of smearing, extrapolated to none, each with a search for lower electronic states, which tries other magnetic orders in r²SCAN only. PBEsol and RPBE use r²SCAN's structures, scaled evenly to their own mean volume of the two leads."}, "checks_and_errors": {"resistance": "This method missed its lab check. On sharp joins of 27 pairs of elemental metals, the main method differed from the resistances measured in cold, mostly sputtered multilayers by a factor of 1.8 on average, with 16 too high, and several off by over threefold. A magnet counted by a quarter of the sum of its two spins' resistances. Without the 4 pairs that mix most in those samples the mean factor was 1.6. Where two pairs' measurements differ by over 75%, it ordered them rightly 83% of the time. Through a layer of h-BN it was many orders of magnitude under the one measurement, whose transferred sheet may not have been in clean contact. We found no usable measurement for a conducting liner, a residue or a compound's join. As a second code, SIESTA with TBtrans repeated 88 of our smaller junctions in PBEsol, on the same structures and by the same formula. Of those, 53 had a liner or residue, and 81 were drawn at random. It gave no result on 2 more. It hadn't finished 2 more. Our DFT code's whole resistance differed from SIESTA's by a median 1.9%, and by at most 17%.", "adhesion": "Works of adhesion missed our lab check, on 12 similar pairs, nearly all with Cu. Clean cells at 0 K differed from the measurements, most of which were made hot, by 99% of their size on average (10 too high).", "our_tests_of_these_stacks": "In 12 stacks, longer leads with refined k-points moved the resistance by under 4%, but by 9% through graphene. In eight, denser k-points moved the work by under 1%. Relaxing 4 Å more of each lead moved the work by up to 3%, and the resistance by up to 4% in six joins and by 5, 9 and 21% through three crystalline films. In 11 such stacks drawn at random, a search of twice the effort from another seed found a form over 0.01 J/m² lower once, by 0.08 J/m². The match matters more: Mo(001) | TiN(001) | Mo(001) had about three times the resistance and twice the adhesion with Mo[100] along TiN[110], atom for atom, as with their cube axes aligned, at 8:9 cells.", "limits": "The film has no vacancies or grain boundaries, and its atoms are at rest, so it lacks a real film's own resistivity, and its resistance needn't rise with its thickness. A real liner is often amorphous, off its formula or oxidised. A small repeat has no widely spaced misfit dislocations, and fixes the crystals' orientation and strain."}, "layers_in_r²SCAN": {"lower Ru": {"crystal": "hcp", "surface_cells": 16, "principal_strains_in_the_plane_percent": [-0.9, -0.9], "strain_along_the_normal_percent": 0.5}, "Ti": {"crystal": "hcp", "surface_cells": 13, "principal_strains_in_the_plane_percent": [1.2, 1.2], "height_from_its_lowest_atom_to_its_highest_A": 6.95, "mean_and_largest_distance_of_an_atom_from_its_crystal's_site_A": [0.07, 0.17], "least_angle_between_its_closest_rows_and_those_of_the_crystal_below_deg": 14}, "upper Rh": {"crystal": "fcc", "surface_cells": 16, "principal_strains_in_the_plane_percent": [-0.3, -0.3], "strain_along_the_normal_percent": 0.2, "least_angle_between_its_closest_rows_and_those_of_the_crystal_below_deg": 14}, "atoms_added_to_the_lower_and_the_upper_lead's_perfect_face": [0, 0]}, "resistance": {"by_method": {"r²SCAN": {"specific_resistance_fOhm_m2": 2.11, "conductance_per_fOhm_m2": 0.3796, "perfect_crystal's_ballistic_conductance_per_fOhm_m2": {"lower Ru": 1.69, "upper Rh": 2.2}, "percent_of_channels_reflected": {"lower Ru": 77.6, "upper Rh": 82.7}, "percent_that_must_reflect_for_want_of_a_channel_at_the_same_wavevector_of_this_cell": {"lower Ru": 1.0, "upper Rh": 24.0}, "change_in_the_resistance_on_every_other_k_point_percent": 2.7}, "PBEsol": {"specific_resistance_fOhm_m2": 1.88, "conductance_per_fOhm_m2": 0.4163, "perfect_crystal's_ballistic_conductance_per_fOhm_m2": {"lower Ru": 1.69, "upper Rh": 2.2}, "percent_of_channels_reflected": {"lower Ru": 75.3, "upper Rh": 81.1}, "percent_that_must_reflect_for_want_of_a_channel_at_the_same_wavevector_of_this_cell": {"lower Ru": 1.0, "upper Rh": 24.0}, "change_in_the_resistance_on_every_other_k_point_percent": 1.8}, "LAK": {"specific_resistance_fOhm_m2": 2.35, "conductance_per_fOhm_m2": 0.3486, "perfect_crystal's_ballistic_conductance_per_fOhm_m2": {"lower Ru": 1.7, "upper Rh": 2.22}, "percent_of_channels_reflected": {"lower Ru": 79.5, "upper Rh": 84.3}, "percent_that_must_reflect_for_want_of_a_channel_at_the_same_wavevector_of_this_cell": {"lower Ru": 0.0, "upper Rh": 24.0}, "change_in_the_resistance_on_every_other_k_point_percent": 2.6}}, "range_across_methods_as_percent_of_their_mean": 22.3, "what_it_adds_to_a_via_of_10_by_10_nm_in_r²SCAN_ohm": 21.1}, "adhesion": {"lower Ru | Ti": {"work_of_adhesion_J_m2": {"r²SCAN": 4.99, "PBEsol": 5.29, "RPBE": 4.33}, "work_functions_of_the_parted_faces_in_r²SCAN_eV": {"lower half": 5.0, "upper half": 3.98}}, "Ti | upper Rh": {"work_of_adhesion_J_m2": {"r²SCAN": 5.45, "PBEsol": 5.71, "RPBE": 4.69}, "work_functions_of_the_parted_faces_in_r²SCAN_eV": {"lower half": 3.98, "upper half": 5.15}}}, "other_low_forms": [{"r²SCAN_energy_over_the_given_form_J_m2": 0.015, "r²SCAN_specific_resistance_fOhm_m2": 2.09}], "with_copper_for_comparison": {"Cu(111) | 4 atomic planes of Ti(0001) | Cu(111)": {"specific_resistance_fOhm_m2": {"r²SCAN": 4.98, "PBEsol": 4.11, "LAK": 5.56}, "work_of_adhesion_J_m2": {"r²SCAN": 3.36, "PBEsol": 3.64, "RPBE": 2.73}}}, "bonds_and_charges_in_r²SCAN": {"lower Ru | Ti": {"spacing_of_the_two_first_layers_A": 2.16, "their_ranges_of_heights_A": [0.11, 0.09], "pairs_of_the_two_materials": {"Ru-Ti": {"shortest_A": 2.33, "within_3.48_A": {"per_nm2": 48.3, "mean_A": 2.83}}}, "atoms_at_the_interface": {"lower Ru": {"Ru": {"atoms": 16, "mean_hirshfeld_moment_muB": 0.0}}, "Ti": {"Ti": {"atoms": 13, "mean_hirshfeld_moment_muB": 0.0}}}}, "Ti | upper Rh": {"spacing_of_the_two_first_layers_A": 2.09, "their_ranges_of_heights_A": [0.08, 0.15], "pairs_of_the_two_materials": {"Ti-Rh": {"shortest_A": 2.28, "within_3.44_A": {"per_nm2": 48.3, "mean_A": 2.77}}}, "atoms_at_the_interface": {"Ti": {"Ti": {"atoms": 13, "mean_hirshfeld_moment_muB": 0.0}}, "upper Rh": {"Rh": {"atoms": 16, "mean_hirshfeld_moment_muB": -0.01}}}}, "the leads' deeper relaxed planes": {"lower Ru": {"Ru": {"atoms": 32, "mean_hirshfeld_moment_muB": 0.0}}, "upper Rh": {"Rh": {"atoms": 32, "mean_hirshfeld_moment_muB": -0.06}}}}, "notes": ["r²SCAN found moments of up to 0.3 μB in the stack, 1.4 μB in the upper half of cut 1, 1.4 μB in the lower half of cut 2 and 0.4 μB in the upper half of cut 2, counting the slab's far faces.", "PBEsol found moments of up to 0.5 μB in the upper half of cut 1 and 0.5 μB in the lower half of cut 2, counting the slab's far faces.", "RPBE found moments of up to 1.1 μB in the upper half of cut 1 and 1.1 μB in the lower half of cut 2, counting the slab's far faces."], "structure": {"about": "The relaxed slab. Its first 32 atoms and its next 32 are perfect crystal, which the lower and the upper lead continue.", "cell_A": [[10.7172, 0.0, 0.0], [-5.3586, 9.2814, 0.0], [0.0, 0.0, 42.0]], "atoms_A": [["Ru", 0.0, 0.0, 8.642], ["Ru", -1.34, 2.32, 8.642], ["Ru", -2.679, 4.641, 8.642], ["Ru", -4.019, 6.961, 8.642], ["Ru", 2.679, 0.0, 8.642], ["Ru", 1.34, 2.32, 8.642], ["Ru", 0.0, 4.641, 8.642], ["Ru", -1.34, 6.961, 8.642], ["Ru", 5.359, 0.0, 8.642], ["Ru", 4.019, 2.32, 8.642], ["Ru", 2.679, 4.641, 8.642], ["Ru", 1.34, 6.961, 8.642], ["Ru", 8.038, 0.0, 8.642], ["Ru", 6.698, 2.32, 8.642], ["Ru", 5.359, 4.641, 8.642], ["Ru", 4.019, 6.961, 8.642], ["Ru", -4.019, 8.508, 6.5], ["Ru", 0.0, 1.547, 6.5], ["Ru", -1.34, 3.867, 6.5], ["Ru", -2.679, 6.188, 6.5], ["Ru", -1.34, 8.508, 6.5], ["Ru", 2.679, 1.547, 6.5], ["Ru", 1.34, 3.867, 6.5], ["Ru", 0.0, 6.188, 6.5], ["Ru", 1.34, 8.508, 6.5], ["Ru", 5.359, 1.547, 6.5], ["Ru", 4.019, 3.867, 6.5], ["Ru", 2.679, 6.188, 6.5], ["Ru", 4.019, 8.508, 6.5], ["Ru", 8.038, 1.547, 6.5], ["Ru", 6.698, 3.867, 6.5], ["Ru", 5.359, 6.188, 6.5], ["Rh", 2.557, 4.226, 32.873], ["Rh", 5.236, 4.226, 32.873], ["Rh", 7.915, 4.226, 32.873], ["Rh", -0.122, 4.226, 32.873], ["Rh", 1.217, 1.906, 32.873], ["Rh", 3.897, 1.906, 32.873], ["Rh", 6.576, 1.906, 32.873], ["Rh", 9.255, 1.906, 32.873], ["Rh", 5.236, 8.867, 32.873], ["Rh", -2.802, 8.867, 32.873], ["Rh", -0.122, 8.867, 32.873], ["Rh", 2.557, 8.867, 32.873], ["Rh", 3.897, 6.546, 32.873], ["Rh", 6.576, 6.546, 32.873], ["Rh", -1.462, 6.546, 32.873], ["Rh", 1.217, 6.546, 32.873], ["Rh", 1.217, 3.453, 35.071], ["Rh", 3.897, 3.453, 35.071], ["Rh", 6.576, 3.453, 35.071], ["Rh", -1.462, 3.453, 35.071], ["Rh", -0.122, 1.132, 35.071], ["Rh", 2.557, 1.132, 35.071], ["Rh", 5.236, 1.132, 35.071], ["Rh", 7.915, 1.132, 35.071], ["Rh", 3.897, 8.093, 35.071], ["Rh", -4.141, 8.093, 35.071], ["Rh", -1.462, 8.093, 35.071], ["Rh", 1.217, 8.093, 35.071], ["Rh", 2.557, 5.773, 35.071], ["Rh", 5.236, 5.773, 35.071], ["Rh", -2.802, 5.773, 35.071], ["Rh", -0.122, 5.773, 35.071], ["Ru", -4.058, 8.454, 15.076], ["Ru", -0.026, 1.528, 15.086], ["Ru", -1.278, 3.86, 15.078], ["Ru", -2.61, 6.116, 15.019], ["Ru", -1.437, 8.482, 15.002], ["Ru", 2.609, 1.535, 15.1], ["Ru", 1.349, 3.93, 15.114], ["Ru", 0.029, 6.28, 15.018], ["Ru", 1.31, 8.567, 15.073], ["Ru", 5.287, 1.524, 15.11], ["Ru", 4.014, 3.868, 15.063], ["Ru", 2.706, 6.246, 15.095], ["Ru", 4.011, 8.534, 15.09], ["Ru", 8.058, 1.537, 15.088], ["Ru", 6.729, 3.814, 15.097], ["Ru", 5.406, 6.143, 15.108], ["Ru", 0.002, -0.003, 12.912], ["Ru", -1.34, 2.322, 12.912], ["Ru", 8.039, 4.618, 12.888], ["Ru", -4.013, 6.943, 12.895], ["Ru", 2.658, 0.009, 12.884], ["Ru", 1.333, 2.339, 12.922], ["Ru", 0.013, 4.654, 12.895], ["Ru", -1.338, 6.959, 12.872], ["Ru", 5.341, 0.004, 12.892], ["Ru", 4.001, 2.321, 12.924], ["Ru", 2.687, 4.655, 12.925], ["Ru", 1.358, 6.973, 12.886], ["Ru", 8.035, -0.001, 12.91], ["Ru", 6.683, 2.305, 12.921], ["Ru", 5.366, 4.626, 12.927], ["Ru", 4.04, 6.957, 12.92], ["Ru", -4.027, 8.503, 10.78], ["Ru", 0.0, 1.548, 10.786], ["Ru", -1.334, 3.863, 10.782], ["Ru", -2.682, 6.178, 10.77], ["Ru", -1.347, 8.513, 10.768], ["Ru", 2.67, 1.554, 10.783], ["Ru", 1.346, 3.869, 10.789], ["Ru", 0.009, 6.189, 10.768], ["Ru", 1.34, 8.515, 10.78], ["Ru", 5.351, 1.552, 10.788], ["Ru", 4.018, 3.867, 10.784], ["Ru", 2.69, 6.191, 10.784], ["Ru", 4.019, 8.506, 10.786], ["Ru", 8.036, 1.546, 10.786], ["Ru", 6.695, 3.856, 10.783], ["Ru", 5.358, 6.179, 10.788], ["Ti", -0.184, 5.613, 17.248], ["Ti", -3.142, 6.607, 17.243], ["Ti", 4.737, 7.241, 17.222], ["Ti", 1.937, 7.82, 17.252], ["Ti", -0.798, 8.677, 17.233], ["Ti", 1.582, 0.119, 17.256], ["Ti", 9.347, 0.774, 17.303], ["Ti", 6.537, 1.542, 17.214], ["Ti", 3.635, 2.237, 17.221], ["Ti", 0.694, 2.831, 17.225], ["Ti", 8.445, 3.672, 17.244], ["Ti", 5.59, 4.384, 17.217], ["Ti", 2.739, 5.0, 17.22], ["Ti", 1.495, 6.24, 19.54], ["Ti", -1.367, 6.968, 19.513], ["Ti", -4.298, 7.692, 19.554], ["Ti", 3.55, 8.374, 19.559], ["Ti", 0.726, 9.135, 19.544], ["Ti", 3.173, 0.529, 19.52], ["Ti", 0.294, 1.243, 19.56], ["Ti", 8.106, 1.994, 19.548], ["Ti", 5.234, 2.684, 19.502], ["Ti", 2.329, 3.383, 19.511], ["Ti", -0.544, 4.068, 19.564], ["Ti", 7.289, 4.843, 19.522], ["Ti", 4.391, 5.542, 19.504], ["Ti", -0.141, 5.775, 21.886], ["Ti", -2.991, 6.5, 21.86], ["Ti", 4.827, 7.184, 21.882], ["Ti", 1.919, 7.889, 21.876], ["Ti", -0.969, 8.672, 21.832], ["Ti", 1.52, 0.088, 21.885], ["Ti", 9.321, 0.768, 21.888], ["Ti", 6.458, 1.472, 21.844], ["Ti", 3.556, 2.217, 21.834], ["Ti", 0.672, 2.935, 21.878], ["Ti", 8.483, 3.603, 21.851], ["Ti", 5.656, 4.359, 21.832], ["Ti", 2.794, 5.044, 21.84], ["Ti", 1.612, 6.134, 24.148], ["Ti", -1.327, 7.106, 24.142], ["Ti", -4.23, 7.752, 24.139], ["Ti", 3.632, 8.329, 24.14], ["Ti", 0.784, 9.065, 24.141], ["Ti", 3.16, 0.615, 24.161], ["Ti", 0.2, 1.233, 24.142], ["Ti", 8.05, 1.917, 24.169], ["Ti", 5.225, 2.685, 24.085], ["Ti", 2.258, 3.329, 24.136], ["Ti", -0.695, 4.082, 24.154], ["Ti", 7.269, 4.926, 24.133], ["Ti", 4.467, 5.501, 24.157], ["Rh", 6.531, 6.466, 26.203], ["Rh", -1.488, 6.449, 26.322], ["Rh", 1.148, 6.61, 26.331], ["Rh", 3.823, 6.608, 26.209], ["Rh", 5.248, 4.193, 26.195], ["Rh", 7.948, 4.139, 26.237], ["Rh", -0.032, 4.247, 26.328], ["Rh", 2.609, 4.297, 26.239], ["Rh", 3.913, 1.929, 26.197], ["Rh", 6.538, 1.907, 26.201], ["Rh", 9.344, 1.933, 26.211], ["Rh", 1.302, 1.903, 26.207], ["Rh", -2.826, 8.768, 26.208], ["Rh", -0.217, 8.872, 26.238], ["Rh", 2.507, 8.939, 26.207], ["Rh", 5.232, 8.864, 26.183], ["Rh", 5.215, 5.783, 28.494], ["Rh", -2.829, 5.747, 28.521], ["Rh", -0.122, 5.77, 28.556], ["Rh", 2.55, 5.806, 28.521], ["Rh", 3.903, 3.459, 28.492], ["Rh", 6.581, 3.44, 28.492], ["Rh", -1.427, 3.441, 28.521], ["Rh", 1.253, 3.438, 28.524], ["Rh", 2.558, 1.104, 28.494], ["Rh", 5.225, 1.128, 28.493], ["Rh", 7.937, 1.143, 28.495], ["Rh", -0.1, 1.121, 28.5], ["Rh", -4.16, 8.077, 28.499], ["Rh", -1.488, 8.065, 28.52], ["Rh", 1.212, 8.127, 28.524], ["Rh", 3.894, 8.115, 28.5], ["Rh", 3.894, 5.002, 30.703], ["Rh", 6.568, 4.992, 30.701], ["Rh", -1.462, 4.993, 30.715], ["Rh", 1.224, 5.001, 30.715], ["Rh", 2.569, 2.673, 30.701], ["Rh", 5.238, 2.679, 30.698], ["Rh", 7.922, 2.681, 30.703], ["Rh", -0.107, 2.675, 30.708], ["Rh", 1.223, 0.352, 30.702], ["Rh", 3.898, 0.352, 30.703], ["Rh", 6.577, 0.369, 30.701], ["Rh", 9.26, 0.365, 30.703], ["Rh", 5.23, 7.319, 30.702], ["Rh", -2.81, 7.309, 30.707], ["Rh", -0.126, 7.323, 30.714], ["Rh", 2.554, 7.332, 30.709]]}, "run_times": ["r²SCAN relaxation of a bulk crystal, in our DFT code, 3 runs (1 to 2 atoms): 4 to 7 s each on 8 vCPUs (AMD EPYC).", "r²SCAN relaxation of the bulk crystals on their common plane lattice, in our DFT code (1 atoms): 25 s on 16 vCPUs (Intel Xeon).", "search for the stack's forms with the learned potentials PET-MAD-XS and PET-MAD, 2 runs (212 atoms): 982 to 1,388 s each on 16 vCPUs (AMD EPYC, Intel Xeon).", "r²SCAN relaxation of the stack, in our DFT code, 6 runs (209 to 212 atoms): 38 to 80 s each on one H100.", "r²SCAN single point of a strained bulk crystal, in our DFT code (1 atoms): 36 s on 16 vCPUs (AMD EPYC).", "r²SCAN single point, in our DFT code, 4 runs (132 to 212 atoms): 404 to 450 s each on one H100.", "r²SCAN relaxation of one of the parted halves, in our DFT code, 2 runs (80 atoms): 130 to 171 s each on 16 vCPUs (AMD EPYC, Intel Xeon).", "r²SCAN single point, in our DFT code, 2 runs (80 atoms): 1,107 to 3,792 s each on 16 vCPUs (AMD EPYC).", "PBEsol relaxation of a bulk crystal, in our DFT code, 2 runs (1 to 2 atoms): 9 to 10 s each on 8 vCPUs (AMD EPYC).", "PBEsol single point, in our DFT code (80 atoms): 624 s on 16 vCPUs (AMD EPYC).", "RPBE relaxation of a bulk crystal, in our DFT code, 2 runs (1 to 2 atoms): 6 to 7 s each on 8 vCPUs (AMD EPYC).", "RPBE single point, in our DFT code (80 atoms): 832 s on 16 vCPUs (Intel Xeon).", "r²SCAN relaxation of one of the parted halves, in our DFT code, 2 runs (132 atoms): 24 to 25 s each on one H100.", "r²SCAN relaxation of one of the parted halves, in our DFT code, 2 runs (132 atoms): 1,717 to 1,815 s each on 32 vCPUs (Intel Xeon).", "r²SCAN single point, in our DFT code, 2 runs (132 atoms): 6,853 to 9,911 s each on 32 vCPUs (Intel Xeon).", "PBEsol single point, in our DFT code, 3 runs (80 to 132 atoms): 205 to 2,983 s each on 32 vCPUs (AMD EPYC, Intel Xeon).", "RPBE single point, in our DFT code, 3 runs (80 to 132 atoms): 337 to 1,519 s each on 32 vCPUs (AMD EPYC, Intel Xeon).", "PBEsol single point, in our DFT code (212 atoms): 61 s on one H100.", "RPBE single point, in our DFT code (212 atoms): 74 s on one H100.", "r²SCAN transmission in our DFT code, 2 runs (372 atoms): 297 to 298 s each on one H100.", "PBEsol transmission in our DFT code (372 atoms): 255 s on one H100.", "LAK transmission in our DFT code (372 atoms): 372 s on one H100."]}